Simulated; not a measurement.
{"title": "Co-reactant's ligand exchange, on α-cristobalite SiO₂(101) with 4.9 single silanols per nm²: first RuCp₂ binds at O–H and loses Cp as CpH; and in this step H₂ replaces the grafted group's Cp with H, releasing CpH", "sort": "co-reactant's ligand exchange", "process": "Steps of this sort occur in a co-reactant's half-cycle of atomic layer deposition. These molecules and this surface are one of many combinations that were calculated for comparison, and need not be a working process.", "equation": "O–Ru(C₅H₅)* + H₂ → O–RuH* + CpH", "notation": "A star marks what is bound to the surface. The atoms before a grafted atom count the surface's hydrogens that its ligands have taken, and it may be bonded to more. Cp is cyclopentadienyl.", "surface": "α-cristobalite SiO₂(101) with 4.9 single silanols per nm², carrying the product of O–H* + RuCp₂ → O–Ru(C₅H₅)* + CpH. Its Ru atom is bonded to one O and one OH of the face's own", "molecules": ["RuCp₂, bis(cyclopentadienyl)ruthenium", "H₂, hydrogen", "CpH, cyclopentadiene"], "series": [{"series": "on α-cristobalite SiO₂(101) with 4.9 single silanols per nm²: first M(C₅H₅)₂ binds at O–H and loses Cp as CpH; and in this step H₂ replaces the grafted group's Cp with H, releasing CpH", "what_changes": "the central atom M", "here": "Ru"}, {"series": "on α-cristobalite SiO₂(101) with 4.9 single silanols per nm²: first RuCp₂ binds at O–H and loses Cp as CpH; and in this step HY replaces the grafted group's Cp with Y, releasing CpH", "what_changes": "the molecule HY", "here": "H₂"}], "method": {"slab": "The slab was cut from the bulk crystal, with two sheets of tetrahedra. Its lowest layers are held at the bulk's places, and their cut bonds are capped with H. Its top was annealed with the learned potential PET-MAD-S 1.6, and r²SCAN+rVV10 then chose among several forms. The cell has r²SCAN+rVV10's own lattice constants. For this record DFT relaxed all but the 40 held atoms of the slab's 122 (RuSi₃₂C₅H₂₀O₆₄), in a periodic cell of 12.86 by 12.86 Å at 99° (1.63 nm²) that is 25 Å high.", "dft": "Plane-wave PAW DFT in our DFT code, with a cutoff of 540 eV (around which the plane waves fade out), the Γ point alone, Gaussian smearing of 0.01 eV and a dipole correction. Each gas is one molecule in a box, at the same cutoff. Structures were converged on r²SCAN+rVV10's own forces, to 0.03 eV/Å unless a doubt says otherwise, by our optimiser, in which a learned potential only chooses the next point. Each energy is then a single point with a search for lower electronic states, magnetic ones included. The values in HSE06-D3(BJ), rev-vdW-DF2, RPBE and ωB97M-V are such single points on r²SCAN+rVV10's structures, and not those methods' own minima or saddles. RPBE has no dispersion term, so can put a state that dispersion binds, as it does a large adsorbed molecule, far too high.", "search": "Paths were searched with the potential PET-MAD (PET-MAD-S 1.6, learned from r²SCAN without spin), with D3(BJ) added. From 2 choices of reacting atoms it relaxed 225 poses with the bonds half made, tried to climb from 20 of them to saddles, and drove the bonds from 20 other starts, and found 14 paths, repeats included. A second learned potential made 74 further searches for saddles and relaxed 200 poses of the adsorbed gas. 3 of the lowest paths were then tried in DFT. The record gives one that runs downhill from the gas if there is one, and otherwise the lowest, preferring those without side reactions. Each saddle has a negative curvature in DFT, and was followed down on both sides. A lower path, or another reaction altogether, may exist. Any barrier between the gas and the path's start wasn't searched for in DFT.", "zero_point_terms": "They are harmonic, from the vibrations of 13 atoms at and around the reacting bonds, with all the others held. Each is for r²SCAN+rVV10's own states, and needn't suit a method whose value is between others.", "warnings": "The optimiser's points go through the program's interface for dynamics, which can warn of a trajectory's energy whenever the search jumps to an unrelated structure. A real change of electronic state at a given structure shows against its single point, and is then listed as a doubt."}, "known_errors": ["This sort of step missed our check against measurements. Against 4 measured apparent activation energies, of silanes with silica's OH and of water with Al–CH₃, with zero-point terms added, r²SCAN+rVV10 was off by 0.27 eV on average (31% of their mean size), and too low in 2. On the same structures the error was 0.26 eV (30%) in HSE06-D3(BJ), 0.28 eV (33%) in rev-vdW-DF2, 0.48 eV (56%) in RPBE. Of 5 differences over 0.3 eV between those cases, r²SCAN+rVV10 had the right sign in 3, and was off by 0.45 eV (55%) on average. One reference was measured in supercritical CO₂, and one is our slope through two measured rates. No barrier of a metal precursor, or on a nitride, was checked. As a rough test of energies, one molecule's ligand exchanges in r²SCAN+rVV10 released this share of a whole cycle's measured heat, which includes the film's condensation: 72% for Al₂O₃.", "In 97 random steps of this kind, searched with one potential, a second search with twice the tries found a path more than 0.1 eV lower, or one with no barrier, in 16, where barriers averaged 0.9 eV. Three slower ones hadn't ended, and neither search can find a mechanism that wasn't among its routes.", "On our structures, mostly of non-metals, VASP's single points repeated 133 of r²SCAN+rVV10's barriers to 0.008 eV on average (1% of their mean size), and 159 reaction energies to 0.012 eV (1%). A finer k-mesh moved such values by under 0.01 eV on average (under 1%), and by 0.17 eV at most.", "Energies are electronic ones, extrapolated to no smearing, with no zero-point, thermal or entropy terms and no spin–orbit coupling. They hold for this slab and coverage, and the slab's size wasn't varied for this case."], "doubts": ["Some of these results are doubtful; see the notes after them."], "reacting_bonds": {"site_and_mechanism": "at the grafted Ru, with the molecule's hydrogen going straight to the C₅H₅", "bonds_to_form": ["H124–C113", "Ru112–H123"], "bonds_to_break": ["H123–H124"], "bonds_free_to_break_or_stay": ["Ru112–C113", "Ru112–C114", "Ru112–C115", "Ru112–C116", "Ru112–C117"]}, "outcome": "Two saddles were found on the path. The path's largest rise is from the adsorbed complex to the products apart.", "values": [{"quantity": "barrier", "definition": "The energy of saddle 2 less that of the adsorbed complex. It's the path's largest rise from a minimum to a later saddle. The path itself starts 0.36 eV above the latter, and no barrier between those two was calculated.", "eV": {"r²SCAN+rVV10": 1.45, "HSE06-D3(BJ)": 1.48, "rev-vdW-DF2": 1.42, "RPBE": 1.22, "ωB97M-V": 1.53}, "agreement": "The slab's 4 methods with dispersion span 0.11 eV, or 8% of r²SCAN+rVV10's value.", "zero_point_term_to_add_eV": {"r²SCAN+rVV10": 0.05}}, {"quantity": "saddle's energy from the gas", "definition": "The energy of saddle 2 less that of the reactants apart. It's negative where the saddle lies below the gas's level.", "eV": {"r²SCAN+rVV10": 1.03, "HSE06-D3(BJ)": 1.11, "rev-vdW-DF2": 1.06, "RPBE": 1.17, "ωB97M-V": 1.15}, "agreement": "The slab's 4 methods with dispersion agree on the sign, and span 0.12 eV, or 12% of r²SCAN+rVV10's value. RPBE, without dispersion, has the same sign as r²SCAN+rVV10.", "zero_point_term_to_add_eV": {"r²SCAN+rVV10": 0.21}}, {"quantity": "reverse barrier", "definition": "The energy of saddle 2 less that of the path's end. It's the largest such rise on the way back from the path's end.", "eV": {"r²SCAN+rVV10": 0.91, "HSE06-D3(BJ)": 0.9, "rev-vdW-DF2": 0.92, "RPBE": 0.98, "ωB97M-V": 0.79}, "agreement": "The slab's 4 methods with dispersion span 0.13 eV, or 14% of r²SCAN+rVV10's value.", "zero_point_term_to_add_eV": {"r²SCAN+rVV10": -0.05}}, {"quantity": "largest rise", "definition": "Each method's own largest rise from one state to a later one, between the reactants and the products, among the states that it calculated. In r²SCAN+rVV10 it's from the adsorbed complex to the products apart.", "eV": {"r²SCAN+rVV10": 3.19, "HSE06-D3(BJ)": 3.05, "rev-vdW-DF2": 3.36, "RPBE": 2.52, "ωB97M-V": 3.22}, "agreement": "The slab's 4 methods with dispersion span 0.31 eV, or 10% of r²SCAN+rVV10's value.", "zero_point_term_to_add_eV": {"r²SCAN+rVV10": -0.02}}, {"quantity": "adsorption energy", "definition": "The energy of the adsorbed complex less that of the reactants apart. It's negative where the gas binds, before it reacts. Only places near the reacting sites were searched.", "eV": {"r²SCAN+rVV10": -0.42, "HSE06-D3(BJ)": -0.37, "rev-vdW-DF2": -0.35, "RPBE": -0.05, "ωB97M-V": -0.39}, "agreement": "The slab's 4 methods with dispersion agree on the sign, and span 0.07 eV, or 17% of r²SCAN+rVV10's value. RPBE, without dispersion, has the same sign as r²SCAN+rVV10.", "zero_point_term_to_add_eV": {"r²SCAN+rVV10": 0.16}}, {"quantity": "reaction energy", "definition": "The energy of the products apart less that of the reactants apart. It's negative where the step releases energy. The surface after was relaxed from this path's end, and may not be in its lowest form.", "eV": {"r²SCAN+rVV10": 2.77, "HSE06-D3(BJ)": 2.68, "rev-vdW-DF2": 3.01, "RPBE": 2.47, "ωB97M-V": 2.83}, "agreement": "The slab's 4 methods with dispersion agree on the sign, and span 0.33 eV, or 12% of r²SCAN+rVV10's value. RPBE, without dispersion, has the same sign as r²SCAN+rVV10.", "zero_point_term_to_add_eV": {"r²SCAN+rVV10": 0.14}}, {"quantity": "reaction energy to the lowest product found", "definition": "The same equation's energy, to the lowest product of a separate search over sites and conformers, which a learned potential proposed and DFT relaxed. No path to that product was calculated. This case's series take this value. Its route or site, before it relaxed: at the grafted Ru, with the molecule's hydrogen going straight to the C₅H₅. In it Ru112 is bonded to H123, O98, O97 and O69; H123 is bonded to Ru112.", "eV": {"r²SCAN+rVV10": 2.68, "HSE06-D3(BJ)": 2.53, "rev-vdW-DF2": 2.99, "RPBE": 2.48, "ωB97M-V": 2.56}, "agreement": "The slab's 4 methods with dispersion agree on the sign, and span 0.46 eV, or 17% of r²SCAN+rVV10's value. RPBE, without dispersion, has the same sign as r²SCAN+rVV10."}, {"quantity": "reaction energy before anything leaves", "definition": "The energy of the path's end less that of the reactants apart.", "eV": {"r²SCAN+rVV10": 0.12, "HSE06-D3(BJ)": 0.21, "rev-vdW-DF2": 0.14, "RPBE": 0.19, "ωB97M-V": 0.36}, "agreement": "The slab's 4 methods with dispersion agree on the sign, and span 0.24 eV, or 200% of r²SCAN+rVV10's value. RPBE, without dispersion, has the same sign as r²SCAN+rVV10.", "zero_point_term_to_add_eV": {"r²SCAN+rVV10": 0.26}}, {"quantity": "desorption energy of what leaves", "definition": "The energy of the products apart less that of the path's end. It includes the surface's relaxation afterwards, and no barrier to it was searched for.", "eV": {"r²SCAN+rVV10": 2.66, "HSE06-D3(BJ)": 2.47, "rev-vdW-DF2": 2.87, "RPBE": 2.28, "ωB97M-V": 2.47}, "agreement": "The slab's 4 methods with dispersion agree on the sign, and span 0.40 eV, or 15% of r²SCAN+rVV10's value. RPBE, without dispersion, has the same sign as r²SCAN+rVV10.", "zero_point_term_to_add_eV": {"r²SCAN+rVV10": -0.12}}], "rate_constants": {"about": "log₁₀ of rates in s⁻¹ over one saddle at one site, by harmonic transition-state theory. Each takes its method's energies, and r²SCAN+rVV10's quantum vibrations of the atoms that the zero-point terms cover, with those under 50 cm⁻¹ raised to that. The spread is that of the methods with dispersion. It isn't the whole error, since tunnelling, other paths, anharmonic motion and the other atoms' entropy are left out. None is given where a barrier is too low for the theory, or from a molecule that the method binds by under 3kT. They haven't been checked against measurements, and aren't rates of growth or etching.", "tables": [{"of": "From the gas over saddle 2. It's for a free site and an ideal gas at 1 Torr, and holds while adsorbed molecules mostly desorb again. None is given where they would mostly fill the site. The products lie above this saddle, so the whole step can be far slower.", "rates": [{"celsius": 100, "log10_per_second": {"r²SCAN+rVV10": -12.4, "HSE06-D3(BJ)": -13.5, "rev-vdW-DF2": -12.9, "RPBE": -14.3, "ωB97M-V": -14.0}, "spread_in_decades": 1.6}, {"celsius": 200, "log10_per_second": {"r²SCAN+rVV10": -9.1, "HSE06-D3(BJ)": -10.0, "rev-vdW-DF2": -9.5, "RPBE": -10.6, "ωB97M-V": -10.4}, "spread_in_decades": 1.3}, {"celsius": 300, "log10_per_second": {"r²SCAN+rVV10": -6.9, "HSE06-D3(BJ)": -7.7, "rev-vdW-DF2": -7.2, "RPBE": -8.2, "ωB97M-V": -8.0}, "spread_in_decades": 1.1}, {"celsius": 400, "log10_per_second": {"r²SCAN+rVV10": -5.4, "HSE06-D3(BJ)": -6.0, "rev-vdW-DF2": -5.7, "RPBE": -6.5, "ωB97M-V": -6.3}, "spread_in_decades": 0.9}]}, {"of": "From the adsorbed complex over saddle 2. The molecule can desorb instead, so this doesn't rank gases by how readily they react. The products lie above this saddle, so the whole step can be far slower.", "rates": [{"celsius": 100, "log10_per_second": {"r²SCAN+rVV10": -7.6, "HSE06-D3(BJ)": -8.1, "rev-vdW-DF2": -7.2, "RPBE": null, "ωB97M-V": -8.8}, "spread_in_decades": 1.6}, {"celsius": 200, "log10_per_second": {"r²SCAN+rVV10": -3.3, "HSE06-D3(BJ)": -3.7, "rev-vdW-DF2": -3.0, "RPBE": null, "ωB97M-V": -4.3}, "spread_in_decades": 1.3}, {"celsius": 300, "log10_per_second": {"r²SCAN+rVV10": -0.6, "HSE06-D3(BJ)": -0.9, "rev-vdW-DF2": -0.3, "RPBE": null, "ωB97M-V": -1.3}, "spread_in_decades": 1.0}, {"celsius": 400, "log10_per_second": {"r²SCAN+rVV10": 1.4, "HSE06-D3(BJ)": 1.1, "rev-vdW-DF2": 1.6, "RPBE": null, "ωB97M-V": 0.7}, "spread_in_decades": 0.9}]}, {"of": "Backwards from the path's end over saddle 2. The molecule can desorb instead, so this doesn't rank gases by how readily they react.", "rates": [{"celsius": 100, "log10_per_second": {"r²SCAN+rVV10": 1.2, "HSE06-D3(BJ)": 1.3, "rev-vdW-DF2": 1.0, "RPBE": 0.3, "ωB97M-V": 2.9}, "spread_in_decades": 1.9}, {"celsius": 200, "log10_per_second": {"r²SCAN+rVV10": 3.8, "HSE06-D3(BJ)": 3.8, "rev-vdW-DF2": 3.6, "RPBE": 3.0, "ωB97M-V": 5.1}, "spread_in_decades": 1.5}, {"celsius": 300, "log10_per_second": {"r²SCAN+rVV10": 5.4, "HSE06-D3(BJ)": 5.5, "rev-vdW-DF2": 5.3, "RPBE": 4.8, "ωB97M-V": 6.5}, "spread_in_decades": 1.2}, {"celsius": 400, "log10_per_second": {"r²SCAN+rVV10": 6.6, "HSE06-D3(BJ)": 6.6, "rev-vdW-DF2": 6.5, "RPBE": 6.1, "ωB97M-V": 7.5}, "spread_in_decades": 1.0}]}]}, "notes": ["Where two minima follow each other on the path, the saddle between them wasn't located. They can differ in conformation or in bonding."], "states": {"about": "All of these are r²SCAN+rVV10's, unless a key names another method. An atom's number is its place in the cell, and a bonded neighbour is any atom within about 1.3 times the sum of the covalent radii, which at a saddle can be a mere contact. Energies count from the surface before the step, with any arriving gas far away. An imaginary wavenumber is from DFT's curvature along a direction that the optimiser's model gave, so its size is a lower limit. Stiff vibrations are the harmonic ones above 1300 cm⁻¹, of the atoms around the reacting bonds alone. Atoms' moments are Hirshfeld's. A slab's gap and edges are those of the whole thin slab at its k-points, surface states and underside included, so they aren't the material's own. Where a molecule has no bound empty level, its LUMO is a state of its box. The dipole is the whole cell's, and is positive where its positive end is on top.", "in_order": [{"state": "the surface before the step", "is": "a minimum", "lengths_Å": {"Ru112–C113": 2.08, "Ru112–C114": 2.08, "Ru112–C115": 2.08, "Ru112–C116": 2.11, "Ru112–C117": 2.13}, "bonded_neighbours_Å": {"Ru112": "O98 2.06, O104 2.29, C113 2.08, C115 2.08, C114 2.08, C116 2.11, C117 2.13", "C113": "H118 1.08, C117 1.44, C114 1.44, Ru112 2.08", "C114": "H119 1.08, C115 1.43, C113 1.44, Ru112 2.08", "C115": "H120 1.08, C114 1.43, C116 1.45, Ru112 2.08", "C116": "H121 1.08, C117 1.42, C115 1.45, Ru112 2.11", "C117": "H122 1.08, C116 1.42, C113 1.44, Ru112 2.13"}, "bader_charges_e": {"Ru112": 0.86, "C113": -0.08, "C114": -0.09, "C115": -0.09, "C116": -0.1, "C117": -0.1}, "gap_eV": {"r²SCAN+rVV10": 2.28, "HSE06-D3(BJ)": 3.66}, "band_edges_from_the_vacuum_eV": {"r²SCAN+rVV10": {"highest_filled": -4.69, "lowest_empty": -2.41}, "HSE06-D3(BJ)": {"highest_filled": -5.5, "lowest_empty": -1.84}}, "dipole_e_Å": 0.3}, {"state": "the arriving gas", "is": "a molecule of H₂", "lengths_Å": {"H123–H124": 0.74}, "stiff_vibrations_per_cm": [4432], "bonded_neighbours_Å": {"H123": "H124 0.74", "H124": "H123 0.74"}, "bader_charges_e": {"H123": 0.0, "H124": 0.0}, "homo_lumo_gap_eV": {"r²SCAN+rVV10": 10.91, "HSE06-D3(BJ)": 11.49}}, {"state": "the adsorbed complex", "is": "a minimum off the path, the lowest that was found with the gas whole, which may lie at another site", "energy_eV": -0.42, "lengths_Å": {"H123–H124": 0.84, "H123–Ru112": 1.75, "H124–Ru112": 1.82}, "bonded_neighbours_Å": {"Ru112": "H123 1.75, H124 1.82, C114 2.11, C113 2.11, C116 2.13, C117 2.14, C115 2.14, O98 2.12, O104 2.37", "H123": "H124 0.84, Ru112 1.75", "H124": "H123 0.84, Ru112 1.82"}, "bader_charges_e": {"Ru112": 0.88, "H123": 0.01, "H124": -0.03, "sum over the atoms from the gas": -0.02}, "gap_eV": {"r²SCAN+rVV10": 2.72, "HSE06-D3(BJ)": 4.06}, "dipole_e_Å": 0.44, "other_bonds_since_the_reactants": "Ru112–H124 formed"}, {"state": "the path's start", "is": "a minimum", "energy_eV": -0.06, "lengths_Å": {"H124–C113": 3.81, "Ru112–H123": 3.23, "H123–H124": 0.74, "Ru112–C113": 2.1, "Ru112–C114": 2.08, "Ru112–C115": 2.1, "Ru112–C116": 2.1, "Ru112–C117": 2.14}}, {"state": "saddle 1", "is": "a saddle", "energy_eV": -0.02, "lengths_Å": {"H124–C113": 3.05, "Ru112–H123": 2.79, "H123–H124": 0.75, "Ru112–C113": 2.11, "Ru112–C114": 2.08, "Ru112–C115": 2.09, "Ru112–C116": 2.08, "Ru112–C117": 2.12}, "angles_deg": {"H123–H124–C113": 127, "Ru112–C113–H124": 59, "H124–H123–Ru112": 74, "C113–Ru112–H123": 92, "C114–Ru112–H123": 88, "C115–Ru112–H123": 121, "C116–Ru112–H123": 155, "C117–Ru112–H123": 127}, "imaginary_wavenumber_per_cm": 146, "bonded_neighbours_Å": {"Ru112": "O98 2.05, O104 2.31, C116 2.08, C114 2.08, C115 2.09, C113 2.11, C117 2.12", "C113": "H118 1.08, C117 1.42, C114 1.44, Ru112 2.11", "C114": "H119 1.08, C115 1.43, C113 1.44, Ru112 2.08", "C115": "H120 1.08, C114 1.43, C116 1.44, Ru112 2.09", "C116": "H121 1.08, C117 1.44, C115 1.44, Ru112 2.08", "C117": "H122 1.08, C113 1.42, C116 1.44, Ru112 2.12", "H123": "H124 0.75", "H124": "H123 0.75"}, "bader_charges_e": {"Ru112": 0.88, "C113": -0.1, "C114": -0.09, "C115": -0.09, "C116": -0.09, "C117": -0.1, "H123": 0.02, "H124": -0.02}, "gap_eV": {"r²SCAN+rVV10": 2.28, "HSE06-D3(BJ)": 3.66}, "dipole_e_Å": 0.32}, {"state": "intermediate 1", "is": "a minimum", "energy_eV": -0.39, "lengths_Å": {"H124–C113": 2.61, "Ru112–H123": 1.8, "H123–H124": 0.84, "Ru112–C113": 2.14, "Ru112–C114": 2.11, "Ru112–C115": 2.11, "Ru112–C116": 2.13, "Ru112–C117": 2.13}, "other_bonds_since_the_reactants": "Ru112–H124 formed"}, {"state": "intermediate 2", "is": "a minimum", "energy_eV": -0.39, "lengths_Å": {"H124–C113": 3.17, "Ru112–H123": 1.8, "H123–H124": 0.84, "Ru112–C113": 2.13, "Ru112–C114": 2.14, "Ru112–C115": 2.11, "Ru112–C116": 2.12, "Ru112–C117": 2.13}, "other_bonds_since_the_reactants": "Ru112–H124 formed"}, {"state": "saddle 2", "is": "a saddle", "energy_eV": 1.03, "lengths_Å": {"H124–C113": 1.1, "Ru112–H123": 1.55, "H123–H124": 2.86, "Ru112–C113": 2.68, "Ru112–C114": 2.07, "Ru112–C115": 2.08, "Ru112–C116": 2.42, "Ru112–C117": 2.59}, "angles_deg": {"H123–H124–C113": 89, "Ru112–C113–H124": 89, "H124–H123–Ru112": 75, "C113–Ru112–H123": 88, "C114–Ru112–H123": 78, "C115–Ru112–H123": 112, "C116–Ru112–H123": 139, "C117–Ru112–H123": 120}, "imaginary_wavenumber_per_cm": 91, "bonded_neighbours_Å": {"Ru112": "H123 1.55, O98 2.05, O104 2.28, C114 2.07, C115 2.08, C116 2.42", "C113": "H124 1.10, H118 1.10, C114 1.51, C117 1.52", "C114": "H119 1.08, C115 1.43, C113 1.51, Ru112 2.07", "C115": "H120 1.08, C114 1.43, C116 1.45, Ru112 2.08", "C116": "H121 1.08, C117 1.37, C115 1.45, Ru112 2.42", "C117": "H122 1.08, C116 1.37, C113 1.52", "H123": "Ru112 1.55", "H124": "C113 1.10"}, "bader_charges_e": {"Ru112": 0.83, "C113": 0.03, "C114": -0.06, "C115": -0.11, "C116": -0.07, "C117": -0.11, "H123": -0.1, "H124": 0.02}, "gap_eV": {"r²SCAN+rVV10": 1.44, "HSE06-D3(BJ)": 2.72}, "dipole_e_Å": 0.46}, {"state": "the path's end", "is": "a minimum", "energy_eV": 0.12, "lengths_Å": {"H124–C113": 1.09, "Ru112–H123": 1.54, "H123–H124": 2.12, "Ru112–C113": 2.72, "Ru112–C114": 2.15, "Ru112–C115": 2.07, "Ru112–C116": 2.1, "Ru112–C117": 2.17}, "bonded_neighbours_Å": {"Ru112": "H123 1.54, O98 2.06, O104 2.27, C115 2.07, C116 2.10, C114 2.15, C117 2.17", "C113": "H124 1.09, H118 1.10, C114 1.52, C117 1.52", "C114": "H119 1.08, C115 1.42, C113 1.52, Ru112 2.15", "C115": "H120 1.08, C114 1.42, C116 1.45, Ru112 2.07", "C116": "H121 1.08, C117 1.42, C115 1.45, Ru112 2.10", "C117": "H122 1.08, C116 1.42, C113 1.52, Ru112 2.17", "H123": "Ru112 1.54", "H124": "C113 1.09"}, "bader_charges_e": {"Ru112": 0.9, "C113": 0.08, "C114": -0.08, "C115": -0.12, "C116": -0.13, "C117": -0.09, "H123": -0.07, "H124": 0.0}, "gap_eV": {"r²SCAN+rVV10": 1.73, "HSE06-D3(BJ)": 3.11}, "dipole_e_Å": 0.35}, {"state": "the surface after the step", "is": "a minimum", "lengths_Å": {"Ru112–H123": 1.57}, "stiff_vibrations_per_cm": [2108], "bonded_neighbours_Å": {"Ru112": "H123 1.57, O98 1.93, O104 2.16", "H123": "Ru112 1.57"}, "bader_charges_e": {"Ru112": 0.71, "H123": -0.16}, "moments_muB": {"cell": 2.0, "Ru112": 1.75, "O98": 0.15}, "gap_eV": {"r²SCAN+rVV10": 1.34, "HSE06-D3(BJ)": 2.71}, "band_edges_from_the_vacuum_eV": {"r²SCAN+rVV10": {"highest_filled": -4.95, "lowest_empty": -3.62}, "HSE06-D3(BJ)": {"highest_filled": -5.64, "lowest_empty": -2.92}}, "dipole_e_Å": -0.28}, {"state": "the leaving gas", "is": "a molecule of C₅H₆", "lengths_Å": {"H124–C113": 1.1}, "bonded_neighbours_Å": {"C113": "H118 1.10, H124 1.10, C117 1.50, C114 1.50", "C114": "H119 1.08, C115 1.35, C113 1.50", "C115": "H120 1.08, C114 1.35, C116 1.46", "C116": "H121 1.08, C117 1.35, C115 1.46", "C117": "H122 1.08, C116 1.35, C113 1.50", "H124": "C113 1.10"}, "bader_charges_e": {"C113": 0.02, "C114": -0.05, "C115": -0.04, "C116": -0.04, "C117": -0.05, "H124": 0.03}, "homo_lumo_gap_eV": {"r²SCAN+rVV10": 4.15, "HSE06-D3(BJ)": 5.0}}]}, "structures": {"about": "Positions in Å of the reacting groups and the atoms that hold them, with the vacuum along +z. The slab is periodic in its plane, so two bonded atoms may be printed a cell apart. The minima and saddles are r²SCAN+rVV10's.", "the path's start": "O98 1.55 11.40 13.83; O104 4.59 11.45 14.06; Ru112 2.76 12.01 15.32; C113 3.35 11.63 17.30; C114 1.91 11.68 17.18; C115 1.54 12.97 16.72; C116 2.76 13.72 16.53; C117 3.86 12.91 16.92; H118 3.93 10.77 17.59; H119 1.24 10.86 17.39; H120 0.53 13.33 16.55; H121 2.82 14.73 16.15; H122 4.90 13.18 16.85; H123 2.27 8.82 15.36; H124 2.89 8.41 15.31", "saddle 1": "O98 1.49 11.50 13.80; O104 4.58 11.42 14.06; Ru112 2.75 11.85 15.38; C113 3.34 11.58 17.39; C114 1.90 11.61 17.27; C115 1.53 12.88 16.73; C116 2.75 13.62 16.48; C117 3.85 12.82 16.92; H118 3.93 10.74 17.75; H119 1.23 10.81 17.53; H120 0.52 13.21 16.53; H121 2.81 14.61 16.06; H122 4.90 13.08 16.83; H123 2.46 9.10 15.01; H124 2.99 9.18 15.53", "saddle 2": "O98 1.37 11.64 13.71; O104 4.66 11.44 14.10; Ru112 2.71 11.65 15.26; C113 2.85 11.20 17.90; C114 1.69 11.01 16.95; C115 1.20 12.30 16.54; C116 2.18 13.27 16.98; C117 3.22 12.64 17.60; H118 2.58 11.09 18.96; H119 1.09 10.12 16.94; H120 0.22 12.52 16.14; H121 2.15 14.33 16.74; H122 4.12 13.12 17.96; H123 2.66 10.12 15.06; H124 3.66 10.48 17.72", "the path's end": "O98 1.48 11.62 13.71; O104 4.56 11.48 14.08; Ru112 2.70 11.69 15.37; C113 2.31 10.55 17.80; C114 1.34 11.40 17.01; C115 1.85 12.72 16.95; C116 3.28 12.64 17.15; C117 3.57 11.26 17.31; H118 2.17 10.62 18.89; H119 0.29 11.16 16.86; H120 1.30 13.62 16.70; H121 3.99 13.45 17.13; H122 4.57 10.87 17.45; H123 2.64 10.16 15.55; H124 2.28 9.50 17.52"}, "notes_on_the_results": {"doubts": ["The total spin changes between the path's end and the products apart. The crossing between the spin states wasn't calculated, and may lie higher or slow the step."]}, "run_times": ["search for the lowest product with the learned potential PET-MAD and D3(BJ), 2 runs (124 to 133 atoms): 541 to 969 s each on 16 vCPUs (AMD EPYC).", "first guesses at the step's saddles with the learned potential PET-MAD and D3(BJ), 3 runs (124 to 133 atoms): 408 to 453 s each on 16 vCPUs (AMD EPYC).", "relaxations with a learned potential, and not DFT, 3 runs (113 to 124 atoms): 20 to 44 s each on one shared H100.", "checks of the proposed structures with the learned potential PET-MAD and D3(BJ), 3 runs (124 to 133 atoms): 76 to 109 s each on 8 vCPUs (AMD EPYC).", "r²SCAN+rVV10 relaxation in our DFT code, with the learned potential PET-MAD choosing the steps, 23 runs (112 to 124 atoms): 32 to 1,455 s each on 16 vCPUs (AMD EPYC, Intel Xeon).", "r²SCAN+rVV10 single point in our DFT code, with a search for lower electronic states, 27 runs (112 to 124 atoms): 43 to 753 s each on 16 vCPUs (AMD EPYC, Intel Xeon).", "r²SCAN+rVV10 relaxation of a molecule in our DFT code, with the learned potential PET-MAD choosing the steps, 4 runs (2 to 21 atoms): 12 to 32 s each on 8 vCPUs (AMD EPYC).", "r²SCAN+rVV10 single point of a molecule in our DFT code, with a search for lower electronic states, 4 runs (2 to 21 atoms): 14 to 69 s each on 8 vCPUs (AMD EPYC).", "search for the step's paths with the learned potential PET-MAD and D3(BJ) (124 atoms): 9,222 s on 16 vCPUs (AMD EPYC).", "searches for saddles and their ends with a learned potential, and not DFT, 2 runs (124 atoms): 18 to 301 s each on one shared H100.", "r²SCAN+rVV10 search for saddles and their ends in our DFT code, with the learned potential PET-MAD choosing the steps (124 atoms): 4,070 s on 16 vCPUs (AMD EPYC).", "rev-vdW-DF2 single point in our DFT code, with a search for lower electronic states, 2 runs (113 to 122 atoms): 58 to 100 s each on 16 vCPUs (AMD EPYC).", "RPBE single point in our DFT code, with a search for lower electronic states, 2 runs (113 to 122 atoms): 68 to 98 s each on 16 vCPUs (AMD EPYC, Intel Xeon).", "HSE06-D3(BJ) single point in our DFT code, with a search for lower electronic states (113 atoms): 546 s on 16 vCPUs (Intel Xeon).", "ωB97M-V single point in our DFT code, with a search for lower electronic states (113 atoms): 1,688 s on 16 vCPUs (AMD EPYC).", "rev-vdW-DF2 single point of a molecule in our DFT code, with a search for lower electronic states, 2 runs (2 to 11 atoms): 13 to 32 s each on 8 vCPUs (AMD EPYC).", "RPBE single point of a molecule in our DFT code, with a search for lower electronic states, 2 runs (2 to 11 atoms): 9 to 15 s each on 8 vCPUs (AMD EPYC).", "HSE06-D3(BJ) single point of a molecule in our DFT code, with a search for lower electronic states, 2 runs (2 to 11 atoms): 14 to 34 s each on 8 vCPUs (AMD EPYC).", "ωB97M-V single point of a molecule in our DFT code, with a search for lower electronic states, 2 runs (2 to 11 atoms): 34 to 96 s each on 8 vCPUs (AMD EPYC).", "HSE06-D3(BJ) single point in our DFT code, with a search for lower electronic states (122 atoms): 20 s on one H200.", "ωB97M-V single point in our DFT code, with a search for lower electronic states (122 atoms): 55 s on one H200.", "rev-vdW-DF2 single points on 5 structures in our DFT code, with a search for lower electronic states (124 atoms): 935 s on 16 vCPUs (Intel Xeon).", "RPBE single points on 5 structures in our DFT code, with a search for lower electronic states (124 atoms): 424 s on 16 vCPUs (Intel Xeon).", "HSE06-D3(BJ) single points on 5 structures in our DFT code, with a search for lower electronic states (124 atoms): 1,312 s on 16 vCPUs (AMD EPYC).", "ωB97M-V single points on 5 structures in our DFT code, with a search for lower electronic states (124 atoms): 13,421 s on 16 vCPUs (Intel Xeon).", "r²SCAN+rVV10 force constants by finite differences in our DFT code, 6 runs (113 to 124 atoms): 479 to 906 s each on 16 vCPUs (AMD EPYC, Intel Xeon).", "r²SCAN+rVV10 force constants by finite differences in our DFT code, 2 runs (2 to 11 atoms): 28 to 319 s each on 8 vCPUs (AMD EPYC)."]}